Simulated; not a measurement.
{"formula": "ZrCl4", "space_group": "P2/c", "property": "relaxed structure and ground state", "method": {"name": "revPBE+D3", "program": "dft", "in_general": "The crystal is relaxed with density functional theory in a plane-wave PAW code, using revPBE+D3, with spin. That is revPBE, a GGA functional, with the D3(BJ) correction for dispersion forces. DFT starts from a learned potential's guess (PET-MAD or PET-OMat) where that lies near the starting structure, and from the starting structure too where the guess goes far. A few collinear magnetic orders are tried wherever a moment survives, and the relaxation keeps the starting symmetry unless such an order lowers it. All this is at 0 K, for perfectly ordered crystals, without zero-point energy, spin–orbit coupling or a Hubbard U.", "caveats": ["A structure of 1931 has it as cubic. This is the accepted monoclinic one, with chains of octahedra."]}, "structure": {"cell": {"a": 6.281, "b": 7.368, "c": 6.189, "beta": 108.68}, "sites": [["Zr", "2e", 0, 0.168, 0.25], ["Cl", "4g", 0.2327, 0.1095, 0.9962], ["Cl", "4g", 0.2565, 0.3681, 0.4873]], "relaxed_in": "revPBE+D3", "starting_structure": "a measured one from the Crystallography Open Database", "before_relaxation": {"space_group": "P2/c", "cell": {"a": 6.361, "b": 7.407, "c": 6.256, "beta": 109.3}, "sites": [["Zr", "2e", 0, 0.1641, 0.25], ["Cl", "4g", 0.2263, 0.1076, 0.9978], ["Cl", "4g", 0.2552, 0.3629, 0.4795]]}}, "values": {"volume_Å3_per_atom": 27.13, "density_g_per_cm3": 2.85, "formation_energy_eV_per_atom": -1.923, "band_gap_eV": 3.57, "least_direct_gap_eV": 3.59, "magnetic_order": "none"}, "measured": ["Measured at an unlisted temperature: a = 6.361 Å, b = 7.407 Å, c = 6.256 Å and β = 109.30° (Krebs, Zeitschrift für anorganische und allgemeine Chemie 378, 263, 1970; COD 1537550). The relaxed volume is 2.5% smaller. In the measured cell, the relaxed fractional coordinates put every atom within 0.07 Å of its measured place."], "notes_on_the_results": {"notes": ["Relaxed ZrCl₄: space group P2/c, 10 atoms in the primitive cell, 27.13 Å³ per atom, 2.85 g/cm³", "Neighbours: Zr has 6 Cl (2 at 2.33, 2 at 2.50 and 2 at 2.69 Å) [ZrCl₆ octahedron, uneven bonds, angles 80 to 101°]. Cl1 has 2 Zr at 2.50 and 2.69 Å (100° apart). Cl2 has 1 Zr at 2.33 Å. The shortest Zr–Zr distance is 3.96 Å.", "The strongest bonds, judged by their lengths, form chains, and the shortest contact between those is Cl–Cl at 3.58 Å.", "Formation energy: −1.923 eV per atom, from hcp Zr (space group P6_3/mmc) and Cl₂ molecules.", "Magnetism: no moments survive from a start with parallel spins.", "Band gap (revPBE+D3): 3.57 eV, indirect, from Γ to a point near k = (0.34, 0, −0.48). The least direct gap is 3.59 eV, at a point near k = (0.36, 0, −0.45). Here k is in the reciprocal axes of the conventional cell."]}, "run_times": {"this_calculation": ["revPBE+D3 single point (10 atoms, 36 k-points, spin-polarised): 6 s on 4 vCPUs (AMD EPYC).", "revPBE+D3 relaxation (10 atoms, 36 k-points, 9 steps): 11 s on 4 vCPUs (AMD EPYC).", "revPBE+D3 relaxation (10 atoms, 144 k-points, 2 steps): 17 s on 16 vCPUs (Intel Xeon).", "revPBE+D3 single point with band energies, 4 runs (10 atoms, 45 k-points): from 4 s (bands at 10 k-points) to 9 s (bands at 86 k-points) on 4 vCPUs (AMD EPYC), summing to 25 s.", "s-dftd3, D3 dispersion energies at several volumes (10 atoms): 1 s on 4 vCPUs (AMD EPYC).", "Together these used 7.4 vCPU-minutes."]}}